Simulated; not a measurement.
{"formula": "CuIn3P2S2", "space_group": "P-4m2", "property": "second-order optical susceptibility", "method": {"name": "r²SCAN perturbation theory to third order, for the electrons at low frequency with the ions held", "program": "The DFT code, with our own scripts for the figures over directions", "known_error": "The error of these figures isn't known, since our tests against measurement counted no such run."}, "notes": ["The response has local fields but no excitons, and keeps r²SCAN's own gap, which is about 0.3 eV on its k-mesh, though a mesh can miss the band edges.", "Copper's filled 3d levels lie too high in r²SCAN, which often makes the gap far too narrow, so the electrons' response may be several times too large.", "The remaining notes are on the crystal's structure and ground state.", "r²SCAN puts Cu's and Ag's filled d levels too high, so such a compound's gap is typically 0.6 to 1.1 eV too narrow, and can close."], "caution": "Some of these results are doubtful; see the notes after them.", "structure": {"cell": {"a": 4.082, "c": 11.261}, "sites": [["Cu", "1a", 0, 0, 0], ["In", "1d", 0, 0, 0.5], ["In", "2f", 0.5, 0.5, 0.2325], ["P", "2g", 0, 0.5, 0.3658], ["S", "2g", 0, 0.5, 0.8981]], "relaxed_in": "r²SCAN", "starting_structure": "a calculated one, made by putting other elements into a structure from the Materials Project or the Crystallography Open Database and relaxing it with the learned potential PET-OMat"}, "values": {"powder_d_pm_per_V": null, "largest_d_with_pump_and_harmonic_polarised_alike_pm_per_V": null}, "ground_state": {"method": "r²SCAN", "program": "dft", "energy_above_hull_meV_per_atom": 15, "magnetic_order": "none"}, "notes_on_the_results": {"notes": ["This run failed a check, so its figures are only in these notes, as calculated, and aren't given as values. In r²SCAN the gap is only 0.29 eV, under our limit of 0.3 eV, below which a response of third order may be far off. In r²SCAN the least direct gap is only 0.29 eV, under our limit of 0.7 eV, below which a response of third order depends strongly on the gap, and may not be converged.", "d = χ⁽²⁾/2 in pm/V, with x, y and z along a, b and c: d₃₁ = +58.8, and symmetry gives the rest.", "Kurtz and Perry's root mean square over orientations, as for a powder, is 49.7 pm/V. With the pump and its harmonic polarised alike, d reaches 67.9 pm/V, at θ = 55° from z and φ = 0° from x.", "The electrons' refractive index at low frequency is 3.117 for light polarised across c and 3.219 along it. Miller's ratio, the powder's d over the cube of the mean susceptibility of 8.93, is 0.070 pm/V. The run bounds its own numerical error at 0.53 pm/V in an entry of d."]}, "run_times": {"this_property": ["r²SCAN DFPT Raman tensors and χ⁽²⁾ with their ground state (8 atoms, 72 k-points, 2,592-point k-mesh for the density and further k-points of its own for the field's response): 8.3 min on 16 vCPUs (AMD EPYC)."]}}